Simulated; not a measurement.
{"series": "On α-AlF₃(11-20), one Al atom takes one Cl after another", "what_changes": "their number", "about": "These values are gathered from the members' own records, and the series may have further members that aren't given here. A pair of members is compared in the methods that have both. The methods disagree on it if two put it in opposite orders, each by more than any stated margin, and it's otherwise too close to tell if one is within that margin. Signs are counted likewise. A percentage is null where the mean size is within the margin. Agreement between methods doesn't show that they're right.", "quantities": [{"quantity": "the energy to take up the last ligand from its acid, in eV", "methods_and_checks": ["A model of a step in thermal atomic layer etching. Materials and reagents are varied systematically, so this pair needn't be a known or workable etch. Each value is the energy of its equation's right side less the left, so a large positive one is a very unfavourable step. What isn't in square brackets is a gas. Each gas is the one written molecule, though some would condense or form dimers, as those of Al and Ga do strongly. Plane-wave PAW DFT, with no zero-point terms. Learned potentials proposed the structures, r²SCAN+rVV10 converged them, and any other method is a single point on those. RPBE has no dispersion term, so can put a state that dispersion binds, as it does a large adsorbed molecule, far too high. This sort missed our check against the temperatures at which chlorosilanes and TiCl₄ begin to etch fluoride powders, which tests only an order. Over 17 cases, the energy of an atom's whole removal from one flat face in r²SCAN+rVV10 put 28 of 38 like pairs (74%) in the measured order, where the mark was 75% and chance gives 50%. Those cases rest on seven slabs, and no other ligand or sort of surface was tested. With two or more ligands on the atom, one search alone can miss a far lower form. "], "members": [{"member": "1", "note": "[surface] + HCl → [Al with 1 Cl] + HF.", "r²SCAN+rVV10": 0.27, "HSE06-D3(BJ)": 0.18, "rev-vdW-DF2": 0.28, "RPBE": 0.37, "ωB97M-V": 0.24}, {"member": "2", "note": "[Al with 1 Cl] + HCl → [Al with 2 Cl] + HF. By a learned potential, the surface with 2 Cl on its Al atom and 2 F fewer is metastable by about 0.6 eV.", "r²SCAN+rVV10": 0.78, "HSE06-D3(BJ)": 0.71, "rev-vdW-DF2": 0.77, "RPBE": 0.99, "ωB97M-V": 0.76}, {"member": "3", "note": "No reliable value was found."}], "agreement": {"margin": 0.03, "all methods but RPBE": {"on_each_member's_sign": {"agree": 2, "disagree": 0}, "on_each_pair's_order": {"agree": 1, "disagree": 0}}, "all methods": {"on_each_member's_sign": {"agree": 2, "disagree": 0}, "on_each_pair's_order": {"agree": 1, "disagree": 0}}, "HSE06-D3(BJ) against r²SCAN+rVV10": {"on_each_member's_sign": {"agree": 2, "disagree": 0}, "on_each_pair's_order": {"agree": 1, "disagree": 0}, "mean_difference": -0.08, "mean_absolute_difference_as_percent_of_the_mean_size": 15.2, "mean_absolute_difference_in_changes_between_members_as_percent_of_their_mean_size": 3.9}, "rev-vdW-DF2 against r²SCAN+rVV10": {"on_each_member's_sign": {"agree": 2, "disagree": 0}, "on_each_pair's_order": {"agree": 1, "disagree": 0}, "mean_difference": 0.0, "mean_absolute_difference_as_percent_of_the_mean_size": 1.9, "mean_absolute_difference_in_changes_between_members_as_percent_of_their_mean_size": 3.9}, "ωB97M-V against r²SCAN+rVV10": {"on_each_member's_sign": {"agree": 2, "disagree": 0}, "on_each_pair's_order": {"agree": 1, "disagree": 0}, "mean_difference": -0.025, "mean_absolute_difference_as_percent_of_the_mean_size": 4.8, "mean_absolute_difference_in_changes_between_members_as_percent_of_their_mean_size": 2.0}, "RPBE against r²SCAN+rVV10": {"on_each_member's_sign": {"agree": 2, "disagree": 0}, "on_each_pair's_order": {"agree": 1, "disagree": 0}, "mean_difference": 0.155, "mean_absolute_difference_as_percent_of_the_mean_size": 29.5, "mean_absolute_difference_in_changes_between_members_as_percent_of_their_mean_size": 21.6}}}, {"quantity": "the energy for the atom to leave with its ligands, in eV", "methods_and_checks": ["A model of a step in thermal atomic layer etching. Materials and reagents are varied systematically, so this pair needn't be a known or workable etch. Each value is the energy of its equation's right side less the left, so a large positive one is a very unfavourable step. What isn't in square brackets is a gas. Each gas is the one written molecule, though some would condense or form dimers, as those of Al and Ga do strongly. Plane-wave PAW DFT, with no zero-point terms. Learned potentials proposed the structures, r²SCAN+rVV10 converged them, and any other method is a single point on those. RPBE has no dispersion term, so can put a state that dispersion binds, as it does a large adsorbed molecule, far too high. This sort missed our check against the temperatures at which chlorosilanes and TiCl₄ begin to etch fluoride powders, which tests only an order. Over 17 cases, the energy of an atom's whole removal from one flat face in r²SCAN+rVV10 put 28 of 38 like pairs (74%) in the measured order, where the mark was 75% and chance gives 50%. Those cases rest on seven slabs, and no other ligand or sort of surface was tested. With two or more ligands on the atom, one search alone can miss a far lower form. "], "members": [{"member": "1", "note": "[Al with 1 Cl] → [vacancy] + AlF₂Cl. In r²SCAN+rVV10 the vacancy can heal by 0.9 eV.", "r²SCAN+rVV10": 4.22, "HSE06-D3(BJ)": 3.88, "rev-vdW-DF2": 3.48, "RPBE": 2.06, "ωB97M-V": 4.03}, {"member": "2", "note": "[Al with 2 Cl] → [vacancy] + AlFCl₂. By a learned potential, the surface with 2 Cl on its Al atom and 2 F fewer is metastable by about 0.6 eV. In r²SCAN+rVV10 the vacancy can heal by 0.9 eV.", "r²SCAN+rVV10": 3.66, "HSE06-D3(BJ)": 3.32, "rev-vdW-DF2": 2.95, "RPBE": 1.28, "ωB97M-V": 3.49}, {"member": "3", "note": "No reliable value was found."}], "agreement": {"margin": 0.03, "all methods but RPBE": {"on_each_member's_sign": {"agree": 2, "disagree": 0}, "on_each_pair's_order": {"agree": 1, "disagree": 0}}, "all methods": {"on_each_member's_sign": {"agree": 2, "disagree": 0}, "on_each_pair's_order": {"agree": 1, "disagree": 0}}, "HSE06-D3(BJ) against r²SCAN+rVV10": {"on_each_member's_sign": {"agree": 2, "disagree": 0}, "on_each_pair's_order": {"agree": 1, "disagree": 0}, "mean_difference": -0.34, "mean_absolute_difference_as_percent_of_the_mean_size": 8.6, "mean_absolute_difference_in_changes_between_members_as_percent_of_their_mean_size": 0.0}, "rev-vdW-DF2 against r²SCAN+rVV10": {"on_each_member's_sign": {"agree": 2, "disagree": 0}, "on_each_pair's_order": {"agree": 1, "disagree": 0}, "mean_difference": -0.725, "mean_absolute_difference_as_percent_of_the_mean_size": 18.4, "mean_absolute_difference_in_changes_between_members_as_percent_of_their_mean_size": 5.4}, "ωB97M-V against r²SCAN+rVV10": {"on_each_member's_sign": {"agree": 2, "disagree": 0}, "on_each_pair's_order": {"agree": 1, "disagree": 0}, "mean_difference": -0.18, "mean_absolute_difference_as_percent_of_the_mean_size": 4.6, "mean_absolute_difference_in_changes_between_members_as_percent_of_their_mean_size": 3.6}, "RPBE against r²SCAN+rVV10": {"on_each_member's_sign": {"agree": 2, "disagree": 0}, "on_each_pair's_order": {"agree": 1, "disagree": 0}, "mean_difference": -2.27, "mean_absolute_difference_as_percent_of_the_mean_size": 57.6, "mean_absolute_difference_in_changes_between_members_as_percent_of_their_mean_size": 39.3}}}, {"quantity": "the energy of the whole removal from this site, in eV", "methods_and_checks": ["A model of a step in thermal atomic layer etching. Materials and reagents are varied systematically, so this pair needn't be a known or workable etch. Each value is the energy of its equation's right side less the left, so a large positive one is a very unfavourable step. What isn't in square brackets is a gas. Each gas is the one written molecule, though some would condense or form dimers, as those of Al and Ga do strongly. Plane-wave PAW DFT, with no zero-point terms. Learned potentials proposed the structures, r²SCAN+rVV10 converged them, and any other method is a single point on those. RPBE has no dispersion term, so can put a state that dispersion binds, as it does a large adsorbed molecule, far too high. This sort missed our check against the temperatures at which chlorosilanes and TiCl₄ begin to etch fluoride powders, which tests only an order. Over 17 cases, the energy of an atom's whole removal from one flat face in r²SCAN+rVV10 put 28 of 38 like pairs (74%) in the measured order, where the mark was 75% and chance gives 50%. Those cases rest on seven slabs, and no other ligand or sort of surface was tested. With two or more ligands on the atom, one search alone can miss a far lower form. "], "members": [{"member": "1", "note": "[surface] + HCl → [vacancy] + AlF₂Cl + HF. In r²SCAN+rVV10 the vacancy can heal by 0.9 eV.", "r²SCAN+rVV10": 4.49, "HSE06-D3(BJ)": 4.06, "rev-vdW-DF2": 3.76, "RPBE": 2.43, "ωB97M-V": 4.27}, {"member": "2", "note": "[surface] + 2 HCl → [vacancy] + AlFCl₂ + 2 HF. In r²SCAN+rVV10 the vacancy can heal by 0.9 eV.", "r²SCAN+rVV10": 4.72, "HSE06-D3(BJ)": 4.22, "rev-vdW-DF2": 4.0, "RPBE": 2.64, "ωB97M-V": 4.49}, {"member": "3", "note": "[surface] + 3 HCl → [vacancy] + AlCl₃ + 3 HF. In r²SCAN+rVV10 the vacancy can heal by 0.9 eV.", "r²SCAN+rVV10": 4.95, "HSE06-D3(BJ)": 4.38, "rev-vdW-DF2": 4.24, "RPBE": 2.85, "ωB97M-V": 4.71}], "agreement": {"margin": 0.03, "all methods but RPBE": {"on_each_member's_sign": {"agree": 3, "disagree": 0}, "on_each_pair's_order": {"agree": 3, "disagree": 0}}, "all methods": {"on_each_member's_sign": {"agree": 3, "disagree": 0}, "on_each_pair's_order": {"agree": 3, "disagree": 0}}, "HSE06-D3(BJ) against r²SCAN+rVV10": {"on_each_member's_sign": {"agree": 3, "disagree": 0}, "on_each_pair's_order": {"agree": 3, "disagree": 0}, "mean_difference": -0.5, "mean_absolute_difference_as_percent_of_the_mean_size": 10.6, "mean_absolute_difference_in_changes_between_members_as_percent_of_their_mean_size": 30.4}, "rev-vdW-DF2 against r²SCAN+rVV10": {"on_each_member's_sign": {"agree": 3, "disagree": 0}, "on_each_pair's_order": {"agree": 3, "disagree": 0}, "mean_difference": -0.72, "mean_absolute_difference_as_percent_of_the_mean_size": 15.3, "mean_absolute_difference_in_changes_between_members_as_percent_of_their_mean_size": 4.3}, "ωB97M-V against r²SCAN+rVV10": {"on_each_member's_sign": {"agree": 3, "disagree": 0}, "on_each_pair's_order": {"agree": 3, "disagree": 0}, "mean_difference": -0.23, "mean_absolute_difference_as_percent_of_the_mean_size": 4.9, "mean_absolute_difference_in_changes_between_members_as_percent_of_their_mean_size": 4.3}, "RPBE against r²SCAN+rVV10": {"on_each_member's_sign": {"agree": 3, "disagree": 0}, "on_each_pair's_order": {"agree": 3, "disagree": 0}, "mean_difference": -2.08, "mean_absolute_difference_as_percent_of_the_mean_size": 44.1, "mean_absolute_difference_in_changes_between_members_as_percent_of_their_mean_size": 8.7}}}, {"quantity": "the energy of the whole removal from the bulk crystal, in eV", "methods_and_checks": ["A model of a step in thermal atomic layer etching. Materials and reagents are varied systematically, so this pair needn't be a known or workable etch. Each value is the energy of its equation's right side less the left, so a large positive one is a very unfavourable step. What isn't in square brackets is a gas. Each gas is the one written molecule, though some would condense or form dimers, as those of Al and Ga do strongly. Plane-wave PAW DFT, with no zero-point terms. Learned potentials proposed the structures, r²SCAN+rVV10 converged them, and any other method is a single point on those. RPBE has no dispersion term, so can put a state that dispersion binds, as it does a large adsorbed molecule, far too high. This sort missed our check against the temperatures at which chlorosilanes and TiCl₄ begin to etch fluoride powders, which tests only an order. Over 17 cases, the energy of an atom's whole removal from one flat face in r²SCAN+rVV10 put 28 of 38 like pairs (74%) in the measured order, where the mark was 75% and chance gives 50%. Those cases rest on seven slabs, and no other ligand or sort of surface was tested. With two or more ligands on the atom, one search alone can miss a far lower form. "], "members": [{"member": "1", "note": "[Al's share of the crystal] + HCl → AlF₂Cl + HF.", "r²SCAN+rVV10": 3.64, "HSE06-D3(BJ)": 3.29, "rev-vdW-DF2": 3.07, "RPBE": 2.01, "ωB97M-V": 3.46}, {"member": "2", "note": "[Al's share of the crystal] + 2 HCl → AlFCl₂ + 2 HF.", "r²SCAN+rVV10": 3.87, "HSE06-D3(BJ)": 3.45, "rev-vdW-DF2": 3.31, "RPBE": 2.21, "ωB97M-V": 3.68}, {"member": "3", "note": "[Al's share of the crystal] + 3 HCl → AlCl₃ + 3 HF.", "r²SCAN+rVV10": 4.1, "HSE06-D3(BJ)": 3.6, "rev-vdW-DF2": 3.55, "RPBE": 2.43, "ωB97M-V": 3.91}], "agreement": {"margin": 0.03, "all methods but RPBE": {"on_each_member's_sign": {"agree": 3, "disagree": 0}, "on_each_pair's_order": {"agree": 3, "disagree": 0}}, "all methods": {"on_each_member's_sign": {"agree": 3, "disagree": 0}, "on_each_pair's_order": {"agree": 3, "disagree": 0}}, "HSE06-D3(BJ) against r²SCAN+rVV10": {"on_each_member's_sign": {"agree": 3, "disagree": 0}, "on_each_pair's_order": {"agree": 3, "disagree": 0}, "mean_difference": -0.423, "mean_absolute_difference_as_percent_of_the_mean_size": 10.9, "mean_absolute_difference_in_changes_between_members_as_percent_of_their_mean_size": 32.6}, "rev-vdW-DF2 against r²SCAN+rVV10": {"on_each_member's_sign": {"agree": 3, "disagree": 0}, "on_each_pair's_order": {"agree": 3, "disagree": 0}, "mean_difference": -0.56, "mean_absolute_difference_as_percent_of_the_mean_size": 14.5, "mean_absolute_difference_in_changes_between_members_as_percent_of_their_mean_size": 4.3}, "ωB97M-V against r²SCAN+rVV10": {"on_each_member's_sign": {"agree": 3, "disagree": 0}, "on_each_pair's_order": {"agree": 3, "disagree": 0}, "mean_difference": -0.187, "mean_absolute_difference_as_percent_of_the_mean_size": 4.8, "mean_absolute_difference_in_changes_between_members_as_percent_of_their_mean_size": 2.2}, "RPBE against r²SCAN+rVV10": {"on_each_member's_sign": {"agree": 3, "disagree": 0}, "on_each_pair's_order": {"agree": 3, "disagree": 0}, "mean_difference": -1.65, "mean_absolute_difference_as_percent_of_the_mean_size": 42.7, "mean_absolute_difference_in_changes_between_members_as_percent_of_their_mean_size": 8.7}}}, {"quantity": "the energy to take up the last ligand from another reagent, in eV", "methods_and_checks": ["A model of a step in thermal atomic layer etching. Materials and reagents are varied systematically, so this pair needn't be a known or workable etch. Each value is the energy of its equation's right side less the left, so a large positive one is a very unfavourable step. What isn't in square brackets is a gas. Each gas is the one written molecule, though some would condense or form dimers, as those of Al and Ga do strongly. Plane-wave PAW DFT, with no zero-point terms. Learned potentials proposed the structures, r²SCAN+rVV10 converged them, and any other method is a single point on those. RPBE has no dispersion term, so can put a state that dispersion binds, as it does a large adsorbed molecule, far too high. This sort missed our check against the temperatures at which chlorosilanes and TiCl₄ begin to etch fluoride powders, which tests only an order. Over 17 cases, the energy of an atom's whole removal from one flat face in r²SCAN+rVV10 put 28 of 38 like pairs (74%) in the measured order, where the mark was 75% and chance gives 50%. Those cases rest on seven slabs, and no other ligand or sort of surface was tested. With two or more ligands on the atom, one search alone can miss a far lower form. "], "members": [{"member": "1", "note": "[surface] + SiCl₄ → [Al with 1 Cl] + SiFCl₃.", "r²SCAN+rVV10": -0.27, "HSE06-D3(BJ)": -0.25, "rev-vdW-DF2": -0.2, "RPBE": -0.09, "ωB97M-V": -0.28}, {"member": "2", "note": "[Al with 1 Cl] + SiCl₄ → [Al with 2 Cl] + SiFCl₃. By a learned potential, the surface with 2 Cl on its Al atom and 2 F fewer is metastable by about 0.6 eV.", "r²SCAN+rVV10": 0.24, "HSE06-D3(BJ)": 0.28, "rev-vdW-DF2": 0.29, "RPBE": 0.53, "ωB97M-V": 0.24}, {"member": "3", "note": "No reliable value was found."}], "agreement": {"margin": 0.03, "all methods but RPBE": {"on_each_member's_sign": {"agree": 2, "disagree": 0}, "on_each_pair's_order": {"agree": 1, "disagree": 0}}, "all methods": {"on_each_member's_sign": {"agree": 2, "disagree": 0}, "on_each_pair's_order": {"agree": 1, "disagree": 0}}, "HSE06-D3(BJ) against r²SCAN+rVV10": {"on_each_member's_sign": {"agree": 2, "disagree": 0}, "on_each_pair's_order": {"agree": 1, "disagree": 0}, "mean_difference": 0.03, "mean_absolute_difference_as_percent_of_the_mean_size": 11.8, "mean_absolute_difference_in_changes_between_members_as_percent_of_their_mean_size": 3.9}, "rev-vdW-DF2 against r²SCAN+rVV10": {"on_each_member's_sign": {"agree": 2, "disagree": 0}, "on_each_pair's_order": {"agree": 1, "disagree": 0}, "mean_difference": 0.06, "mean_absolute_difference_as_percent_of_the_mean_size": 23.5, "mean_absolute_difference_in_changes_between_members_as_percent_of_their_mean_size": 3.9}, "ωB97M-V against r²SCAN+rVV10": {"on_each_member's_sign": {"agree": 2, "disagree": 0}, "on_each_pair's_order": {"agree": 1, "disagree": 0}, "mean_difference": -0.005, "mean_absolute_difference_as_percent_of_the_mean_size": 2.0, "mean_absolute_difference_in_changes_between_members_as_percent_of_their_mean_size": 2.0}, "RPBE against r²SCAN+rVV10": {"on_each_member's_sign": {"agree": 2, "disagree": 0}, "on_each_pair's_order": {"agree": 1, "disagree": 0}, "mean_difference": 0.235, "mean_absolute_difference_as_percent_of_the_mean_size": 92.2, "mean_absolute_difference_in_changes_between_members_as_percent_of_their_mean_size": 21.6}}}, {"quantity": "the energy of the whole removal from this site by that reagent, in eV", "methods_and_checks": ["A model of a step in thermal atomic layer etching. Materials and reagents are varied systematically, so this pair needn't be a known or workable etch. Each value is the energy of its equation's right side less the left, so a large positive one is a very unfavourable step. What isn't in square brackets is a gas. Each gas is the one written molecule, though some would condense or form dimers, as those of Al and Ga do strongly. Plane-wave PAW DFT, with no zero-point terms. Learned potentials proposed the structures, r²SCAN+rVV10 converged them, and any other method is a single point on those. RPBE has no dispersion term, so can put a state that dispersion binds, as it does a large adsorbed molecule, far too high. This sort missed our check against the temperatures at which chlorosilanes and TiCl₄ begin to etch fluoride powders, which tests only an order. Over 17 cases, the energy of an atom's whole removal from one flat face in r²SCAN+rVV10 put 28 of 38 like pairs (74%) in the measured order, where the mark was 75% and chance gives 50%. Those cases rest on seven slabs, and no other ligand or sort of surface was tested. With two or more ligands on the atom, one search alone can miss a far lower form. "], "members": [{"member": "1", "note": "[surface] + SiCl₄ → [vacancy] + AlF₂Cl + SiFCl₃. In r²SCAN+rVV10 the vacancy can heal by 0.9 eV.", "r²SCAN+rVV10": 3.95, "HSE06-D3(BJ)": 3.63, "rev-vdW-DF2": 3.28, "RPBE": 1.97, "ωB97M-V": 3.74}, {"member": "2", "note": "[surface] + 2 SiCl₄ → [vacancy] + AlFCl₂ + 2 SiFCl₃. In r²SCAN+rVV10 the vacancy can heal by 0.9 eV.", "r²SCAN+rVV10": 3.63, "HSE06-D3(BJ)": 3.35, "rev-vdW-DF2": 3.04, "RPBE": 1.71, "ωB97M-V": 3.44}, {"member": "3", "note": "[surface] + 3 SiCl₄ → [vacancy] + AlCl₃ + 3 SiFCl₃. In r²SCAN+rVV10 the vacancy can heal by 0.9 eV.", "r²SCAN+rVV10": 3.32, "HSE06-D3(BJ)": 3.07, "rev-vdW-DF2": 2.8, "RPBE": 1.47, "ωB97M-V": 3.15}], "agreement": {"margin": 0.03, "all methods but RPBE": {"on_each_member's_sign": {"agree": 3, "disagree": 0}, "on_each_pair's_order": {"agree": 3, "disagree": 0}}, "all methods": {"on_each_member's_sign": {"agree": 3, "disagree": 0}, "on_each_pair's_order": {"agree": 3, "disagree": 0}}, "HSE06-D3(BJ) against r²SCAN+rVV10": {"on_each_member's_sign": {"agree": 3, "disagree": 0}, "on_each_pair's_order": {"agree": 3, "disagree": 0}, "mean_difference": -0.283, "mean_absolute_difference_as_percent_of_the_mean_size": 7.8, "mean_absolute_difference_in_changes_between_members_as_percent_of_their_mean_size": 11.1}, "rev-vdW-DF2 against r²SCAN+rVV10": {"on_each_member's_sign": {"agree": 3, "disagree": 0}, "on_each_pair's_order": {"agree": 3, "disagree": 0}, "mean_difference": -0.593, "mean_absolute_difference_as_percent_of_the_mean_size": 16.3, "mean_absolute_difference_in_changes_between_members_as_percent_of_their_mean_size": 23.8}, "ωB97M-V against r²SCAN+rVV10": {"on_each_member's_sign": {"agree": 3, "disagree": 0}, "on_each_pair's_order": {"agree": 3, "disagree": 0}, "mean_difference": -0.19, "mean_absolute_difference_as_percent_of_the_mean_size": 5.2, "mean_absolute_difference_in_changes_between_members_as_percent_of_their_mean_size": 6.3}, "RPBE against r²SCAN+rVV10": {"on_each_member's_sign": {"agree": 3, "disagree": 0}, "on_each_pair's_order": {"agree": 3, "disagree": 0}, "mean_difference": -1.92, "mean_absolute_difference_as_percent_of_the_mean_size": 52.8, "mean_absolute_difference_in_changes_between_members_as_percent_of_their_mean_size": 20.6}}}]}